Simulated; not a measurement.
{"formula": "Ba3(VO)2(PO4)4", "space_group": "P-1", "property": "point defect", "of": {"defect": "W on V's site"}, "method": {"name": "HSE06 supercell at one k-point, with the atoms held where r²SCAN left them after a search in PBEsol, and corrected for its size", "program": "VASP 6.6.1, with our DFT code for the band gap and the permittivities, and pydefect 0.10.1 for the correction"}, "notes": ["Charges from +1 to −1 were calculated, in a supercell of 81 atoms whose images lie 10.8 Å apart. There, at one mean-value k-point, away from Γ, VASP relaxed ten defect structures with PBEsol, and then, with r²SCAN, the best at each charge that the defect held. A relaxation stops, often at its first step in the second functional, once it is predicted to gain under 4 meV more in the first or 8 meV in the second, and that gain is counted. One that runs out of steps may have up to 50 meV left. The size correction (after Kumagai and Oba) uses a static permittivity of 8.5 to 15.4 by axis.", "Only the nearest neighbours are listed, so longer bonds may be left out.", "In such a compound of V, HSE06's gap may be too wide as well as too narrow, and the levels' depths err with it.", "The remaining notes are on the crystal's structure and ground state.", "The gap in r²SCAN is typically 20 to 30% too narrow, by our tests."], "caution": "Some of these results are doubtful; see the notes after them.", "values": {"host_band_gap_eV": 3.22, "stable_charges": [1, 0], "further_charges_may_be_stable": true, "transition_levels": [{"charges": "+1/0", "above_valence_band_eV": 2.06, "below_conduction_band_eV": 1.16}]}, "structure": {"cell": {"a": 4.747, "b": 8.826, "c": 9.494, "alpha": 89.07, "beta": 77.82, "gamma": 79.05}, "sites": [["Ba", "1a", 0, 0, 0], ["Ba", "2i", 0.421, 0.7863, 0.412], ["V", "2i", 0.2522, 0.5998, 0.7682], ["P", "2i", 0.1906, 0.6288, 0.1348], ["P", "2i", 0.2879, 0.1492, 0.2873], ["O", "2i", -0.0031, 0.7548, 0.2378], ["O", "2i", 0.0055, 0.2041, 0.2263], ["O", "2i", 0.0543, 0.4826, 0.1317], ["O", "2i", 0.2042, 0.1006, 0.4431], ["O", "2i", 0.2399, 0.5433, 0.6098], ["O", "2i", 0.2689, 0.6865, 0.9831], ["O", "2i", 0.4417, 0.2886, 0.2932], ["O", "2i", 0.4748, 0.575, 0.1959], ["O", "2i", 0.4717, 0.0162, 0.1895]], "relaxed_in": "r²SCAN", "starting_structure": "a guess, made by putting other elements into another crystal's structure, and relaxing or resizing it with learned potentials"}, "ground_state": {"method": "r²SCAN", "program": "our DFT code", "energy_above_hull_meV_per_atom": 0, "magnetic_order": "none"}, "notes_on_the_results": {"notes": ["VASP then ran HSE06 on two of the defect's structures and on the perfect cell, with the atoms held. Those are the states that were stable in r²SCAN or might become so, with any other spin that lay lowest in PBEsol but that neither of the two could hold, and the hybrid hasn't tested any other charge. The valence-band top is the perfect cell's highest level, moved by r²SCAN's step from its k-point to the true top, and the gap of 3.2 eV is HSE06's by our DFT code.", "As the Fermi level rises through the gap, the defect's charge goes from +1 to 0. (+1/0) lies 2.06 eV above the valence-band top and 1.16 eV below the conduction-band bottom. No negative state was found to be stable in the gap (but no starting structure put a second electron into the first one's distortion).", "Counting from the valence-band top, the study from r²SCAN's energies, in the same gap, has (+1/0) at 2.19 eV. That study's energy at a charge of 0 isn't plain r²SCAN's, whose self-interaction tends to spread a carrier. The trapped electron's energy is taken from its orbital, as calculated in the same structure without that carrier.", "At a charge of +1, it has 6 O at 1.73 to 2.11 Å, where V had 6 O at 1.61 to 2.21 Å. At a charge of 0, with one unpaired electron and 86% of the atoms' spin on one V, it has 6 O at 1.73 to 2.11 Å, where V had 6 O at 1.61 to 2.21 Å.", "At a charge of 0, HSE06 leaves a force of 1.1 eV/Å, net of any in the perfect cell, on an atom, so that state might gain up to some tenths of an eV by relaxing. With self-interaction taken out, the study in r²SCAN traps an electron 1.03 eV from the conduction-band bottom, at a charge of 0. Methods can differ by half an eV or more on such a carrier, even on one structure.", "Where W has a partly filled d or f shell, its levels are less sure, since its structures and spins come from semilocal functionals, and a hybrid too can misplace such a shell. At a charge of −1 the extra electrons spread widely from each of the search's usual starting structures that settled in PBEsol, whose conduction band lies too low. So four distorted starting structures were relaxed again at a k-point where that band lies 0.09 eV higher. None gave a settled structure with those electrons localised in the gap. A DX centre isn't ruled out."], "on_the_method": {"known_error": "Twenty donors' levels were 0.13 eV from measured ones on average, but the eight deeper than 0.1 eV were 0.3 off and the worst 1.2."}}, "run_times": {"this_property": ["Our DFT code, r²SCAN single point (27 atoms, 36 k-points): 8 s on 16 vCPUs (Intel Xeon).", "Our DFT code, HSE06 single point with band energies (27 atoms, 36 k-points, bands at 3 k-points): 7.8 min on 32 vCPUs (Intel Xeon).", "Our DFT code, r²SCAN single point with band energies (27 atoms, 63 k-points, bands at 4 k-points): 11 s on 16 vCPUs (Intel Xeon).", "Our DFT code, r²SCAN DFPT Γ-point phonons, permittivity and Born charges with their ground state (27 atoms, 48 k-points, further k-points of its own for the field's response): 2.3 min on 16 vCPUs (Intel Xeon).", "pydefect, finite-size charge corrections, 18 runs: 2 to 3 s each on 4 vCPUs, summing to 40 s.", "Its runs, timed or not, include those on the perfect crystal, and the semilocal search for the defect's structures."]}}